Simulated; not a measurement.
{"formula": "ZnHfTeO6", "space_group": "P-31c", "property": "electric field gradients and quadrupole couplings", "method": {"name": "r²SCAN", "program": "dft", "known_error": "In our tests on 74 crystals, 83 quadrupole couplings of various elements lay typically 10% from the measured ones, and within 25% four times in five, though small ones can be far off."}, "notes": ["The gradients are for atoms at rest. Vzz is the tensor's principal value of largest size. A coupling is the size of eQVzz/h, for the isotope's tabulated quadrupole moment Q (Stone, IAEA, INDC(NDS)-0833, 2021).", "Spin–orbit coupling is left out, which can move the gradients at and beside Hf and Te. In our tests it moved some heavy elements' by next to nothing, and Bi's in Bi₂Se₃ by over half.", "The remaining notes are on the crystal's structure and ground state.", "The gap in r²SCAN is typically 20 to 30% too narrow, by our tests."], "values": {"sites": {"Zn": {"Vzz_1e21_V_per_m2": 0.78, "asymmetry": 0.0, "Vzz_axis": "along c", "isotope": "67Zn", "quadrupole_coupling_size_MHz": 2.31, "highest_NQR_line_MHz": 0.694}, "Hf": {"Vzz_1e21_V_per_m2": 24.9, "asymmetry": 0.0, "isotope": "177Hf", "quadrupole_coupling_size_MHz": 2033, "highest_NQR_line_MHz": 436}, "Te": {"Vzz_1e21_V_per_m2": 2.54, "asymmetry": 0.0}, "O": {"Vzz_1e21_V_per_m2": 10.9, "asymmetry": 0.53, "isotope": "17O", "quadrupole_coupling_size_MHz": 6.73, "highest_NQR_line_MHz": 1.92}}}, "structure": {"cell": {"a": 5.261, "c": 8.89}, "sites": [["Zn", "2b", 0, 0, 0], ["Hf", "2c", "1/3", "2/3", 0.25], ["Te", "2d", "2/3", "1/3", 0.25], ["O", "12i", 0.0223, 0.362, 0.6315]], "relaxed_in": "r²SCAN", "starting_structure": "a calculated one from the Alexandria database"}, "ground_state": {"method": "r²SCAN", "program": "dft", "energy_above_hull_meV_per_atom": 149, "magnetic_order": "none"}, "notes_on_the_results": {"notes": ["The remaining notes are on the crystal's structure and ground state.", "The crystal lies 149 meV per atom above another structure of this formula, one from our own calculations in space group P321."]}, "run_times": {"this_property": ["r²SCAN single point with electric field gradients (18 atoms, 245 k-points): 15 s on 4 vCPUs (AMD EPYC)."]}}